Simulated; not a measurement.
{"formula": "NaNpPo2", "space_group": "R-3m", "property": "effective masses", "method": {"name": "r²SCAN+rVV10 without spin–orbit coupling or phonons, as the bare bands' conductivity masses, averaged over each edge's carriers at 300 K", "program": "The DFT code and BoltzTraP2 26.3.1", "known_error": "We have no test on magnets or on f bands, whose masses depend strongly on the functional."}, "notes": ["A carrier's mass is the harmonic mean over directions.", "The distance to the next band is the least at one k-point, among the states within 0.1 eV of the edge.", "A density-of-states mass is that of one band with both spins which would hold as many carriers.", "Spin–orbit coupling splits a degenerate valence top, and can make the holes' density-of-states mass lighter.", "The moments are held in their order, which a real crystal may have lost at 300 K. Another order, even of nearly the same energy, can halve or double a heavy mass.", "In reality an actinide's 5f bands are much changed by spin–orbit coupling and by correlation, which are left out, so the figures for any edge that is made of them are only a rough guide.", "Coordinates of k are in the reciprocal axes of the conventional cell.", "The remaining notes are on the crystal's structure and ground state.", "Three compounds that might be among its lowest competing phases, Np₅Po₃ (structure by analogy, space group P6_3/mcm, with 16 atoms in its primitive cell), Np₃Po₄ (structure by analogy, space group I-43d, with 14 atoms in its primitive cell) and Np₂Po₃ (structure by analogy, space group I-42d, with 40 atoms in its primitive cell), went uncalculated, so the energy above the hull may be too low.", "Nearly all the compounds of Po from which the hull is built are copies of like elements' compounds, so a missing competing phase is likelier than usual.", "A partly filled 5f shell has several states in r²SCAN, and a calculation can end in one that is up to 0.1 eV per atom above the lowest, with another gap and another ranking of the magnetic orders.", "The ground state's moments on neptunium are the spins alone, without the orbital moments that spin–orbit coupling brings. The real moments on neptunium, and their order, may be quite different, or they may vanish.", "The ground state leaves out spin–orbit coupling, which may narrow or close its gap.", "Without spin–orbit coupling, the gap in r²SCAN+rVV10 of a compound of Pb, Bi or Po can be far wider than the real one, as it is in PbTe and Bi₂Te₃.", "r²SCAN+rVV10 can choose the wrong magnetic order, or give one to a crystal that really has none."], "caution": "Some of these results are doubtful; see the notes after them.", "values": {"electron_mass_mₑ": 0.36, "electron_masses_by_direction_mₑ": {"in the ab plane": 0.28, "along c": 0.73}, "electron_density_of_states_mass_mₑ": 0.69, "effective_density_of_conduction_states_at_300_K_per_cm3": 1.4e+19, "conduction_bottom_at": "zone-boundary point k = (0, 0.5, 1)", "distance_to_the_next_conduction_band_of_its_spin_eV": 0.36, "distance_to_the_conduction_bottom_of_the_other_spin_eV": 0.58, "hole_mass_mₑ": 0.37, "hole_masses_by_direction_mₑ": {"in the ab plane": 0.26, "along c": 2.7}, "hole_density_of_states_mass_mₑ": 0.57, "effective_density_of_valence_states_at_300_K_per_cm3": 1.1e+19, "valence_top_at": "Γ", "distance_to_the_next_valence_band_of_its_spin_eV": 0.0, "distance_to_the_valence_top_of_the_other_spin_eV": 1.15}, "structure": {"cell": {"a": 4.631, "c": 22.58}, "sites": [["Na", "3a", 0, 0, 0], ["Np", "3b", 0, 0, 0.5], ["Po", "6c", 0, 0, 0.2479]], "relaxed_in": "r²SCAN+rVV10", "starting_structure": "a guess, made by putting other elements into another crystal's structure, with its cell estimated from like compounds, by learned potentials and a fit to DFT's volumes"}, "ground_state": {"method": "r²SCAN+rVV10", "program": "dft", "energy_above_hull_meV_per_atom": 0, "magnetic_order": "ferromagnetic", "kind_of_order_is_decided_in_this_method": false}, "notes_on_the_results": {"notes": ["Two bands of one spin meet at the valence top, to within 5 meV.", "The gap of these bands, 0.32 eV, is well under HSE06's, 0.94, so a light band's mass is probably too light.", "The remaining notes are on the crystal's structure and ground state.", "The magnetic order is undecided, since the lowest states are too close to rank with confidence.", "The gap depends on the order: in r²SCAN+rVV10 and on the same k-points, another state, with opposed spins and no net moment, has a gap that is 0.39 eV wider."]}, "run_times": {"this_property": ["r²SCAN+rVV10 single point with band energies, 7 runs (4 atoms, 2,048 k-points, spin-polarised): from 47 s (bands at 1 k-point) to 76 s (bands at 48 k-points) on 16 vCPUs (Intel Xeon), summing to 6.4 min.", "BoltzTraP2, band interpolation and Boltzmann transport (4 atoms, 5 bands, 707 irreducible k-points): 34 s on 4 vCPUs (AMD EPYC).", "Together these used 1.7 vCPU-hours."]}}